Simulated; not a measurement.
{"subject": "A step of wet etching: the Ge–Si bond of GeH(OH)₂–SiH₃, attacked in water by HF, with 3 further water molecules", "context": "The cluster is a free molecule that stands for one site of SiGe, with no lattice to hold it. The etchant is met in dilute HF. Clusters and etchants are crossed systematically, so this needn't be a workable etch, and one step's rate isn't a film's etch rate.", "cluster_smiles": "[OH][GeH:1]([OH])[SiH3:2]", "etchant_smiles": "[FH:3]", "numbered_atoms": "1 is the centre, 2 leaves it, and 3 or an atom like it attacks. Protons on N, O, S and halogens are free to move, so the names are of the starting forms.", "total_charge": 0, "method": {"search": "A learned potential (OrbMol-v2), with a correction for the solvent that we fitted to DFT, searched at random for the complexes, intermediates and saddles, with protons passing directly or by way of the other molecules. It kept only paths on which the named etchant breaks the named bond, though a water may bind the centre too, and which leave the cluster's other bonds whole. So an attack by another of the molecules, on another bond or on a capping group may be faster. Most of that search ran on a quicker network that we taught to copy the potential, which then refined the lowest. All structures are closed shells, so no path by way of radicals, or of the solid's own electrons and holes, was searched.", "structures_and_vibrations": "B3LYP-D4 in PySCF, in a C-PCM continuum of water with SMD's radii (but at least 2 Å for metals), then converged the lowest candidates, followed each saddle downhill to both its ends by relaxations in short steps, and gave the vibrations, by differences of its forces. Its basis is def2-SVP on H to F, and def2-TZVP on heavier atoms without the main groups' f functions, with diffuse functions on N, chalcogens and halogens. Every structure, vibration and energy here is from DFT or beyond. ", "energies": "Final energies are single points by PySCF, in the def2-TZVPD basis with density fitting, in SMD's continuum of water at 25 °C, with SMD18's radii for Br and I and at least 2 Å for each metal. Elements past Kr have def2's scalar-relativistic core potentials, and there is no other relativity, no spin–orbit coupling and no counterpoise correction. The second continuum is C-PCM, with 1.2 times the van der Waals radii (1.32 Å for H, and at least 2.4 Å for metals) and no surface tensions. The values in a vacuum are on the same structures. There most ions with two or more negative charges don't bind their last electrons, which only the basis holds in. CCSD(T) is a composite estimate of its basis limit in a vacuum, with ωB97M-V's solvation energy added: Hartree–Fock in quadruple zeta, MP2's correlation extrapolated from triple and quadruple zeta (both by PySCF), and Psi4's DLPNO-CCSD(T) less its local MP2 in triple zeta, with its normal cut-offs, but for a tight one on pairs and looser ones on triples. The bases are jun-cc-pV(n+d)Z for H, B to F and Al to Cl, cc-pwCVnZ for the d block, and aug-cc-pwCVnZ less its highest diffuse shell for the heavier p block, with core potentials from Cu on. The d block's outer cores and the heavier p block's d shells are correlated, and other cores are frozen. On 14 small reactions of ours, the local approximation was 0.014 eV (0.6% of their mean size) from canonical CCSD(T) on average, and at most 0.04 eV (3%), and bound every complex a little too weakly.", "charges_and_bond_orders": "Charges, Wiberg's bond orders (both in intrinsic atomic orbitals) and frontier levels are ωB97M-V's in SMD. Atoms are numbered by their lines in that point's own structure, and angles are in degrees.", "free_energies": "A free energy adds to each method's energy the zero-point and thermal terms of a rigid rotor and harmonic oscillator, with Grimme's free-rotor entropy for soft modes, at 1 mol/L. Each state is the lowest arrangement that was found for it, with no symmetry number or entropy of conformers, so values are for one bond. Changes of conformer and of hydrogen bonds, the moves of protons away from an intermediate's centre or within the reactants' and products' complexes, and a metal's uptake of water are all taken to be fast.", "barriers_and_rates": "The barrier is the largest rise in free energy along the path, from the separate reactants, their complex, or any intermediate that is reached before that rise's top. B3LYP-D4, with estimated thermal terms, judges which minima off the path are so reached. But where such a minimum seemed deep enough to raise the barrier, and its way in lay within about 30 kJ/mol of that top, ωB97M-V at 25 °C settles it for all methods. Every method's barrier is along the path that is lowest by ωB97M-V, which needn't be its own lowest. Rates are Eyring's, with no tunnelling or recrossing. The continuum is that of pure water at 25 °C at every temperature, which is a rough stand-in for a hot or concentrated bath, and its own entropy is counted in the energy. Bringing molecules together costs a gas's entropy here, so a barrier from the separate reactants probably grows too fast with temperature, by roughly 15 kJ/mol in 100 K, and these rates give no reliable activation energy."}, "known_errors": "These calculations missed their check against measurements, in every method. On 31 measured rates of molecules in water, ωB97M-V's barriers are 13 kJ/mol (17%) off on average, which is over a hundredfold in rate. It orders 49 of 53 clearly different pairs of molecules' rates rightly, but its differences are about as far off as the measured ones are large. Against 19 etch rates of Si, Ge and their compounds, each taken as one site's barrier, it's 27 kJ/mol (30%) off, and orders only 16 of 21 clear pairs rightly, so it doesn't predict selectivities. Its 22 activation energies are 30 kJ/mol (51%) too low on average. No molecule tested an oxidation, fluoride's attack on Si, or any bond of Si or Ge but Si–O, and nothing tested HfO₂, ZrO₂, a low-k film or any III–V compound but AlN. For bonds of Ge, ωB97M-V rightly makes SiGe slower than Si in TMAH, but with a barrier 40 kJ/mol (46%) too high. That of Ge in H₂O₂ is 57 (83%) too high, which wrongly makes it slower than Si there, though it really etches far faster. In our own tests, three new searches in place of the one, with an earlier and less thorough way of following them up, moved 102 barriers by 4 kJ/mol (6%) on average, 13 of them by over 10, and by at most 26. Converging and vibrating the structures again in a triple-zeta basis on every atom moved 21 smaller cases' barriers by 1.2 kJ/mol (1.4%) on average, and by at most 4. The forces leave out the grid's response. Adding it, on a finer grid, moved 34 structures' free energies by 0.3 kJ/mol on average (0.4% of a typical barrier), and by at most 3.", "separate_reactants": {"about": "The zero of every level is the cluster alone at 1 mol/L, and the etchant together with its waters at 1 mol/L, each in the continuum.", "cluster": {"centre": "Ge2", "centre's_charge": 1.02, "centre's_neighbours": [{"atoms": "Ge2–Si4", "group": "SiH₃, which leaves", "length_ang": 2.389, "bond_order": 0.96, "charge": 0.44}, {"atoms": "Ge2–O1", "group": "OH", "length_ang": 1.821, "bond_order": 0.75, "charge": -0.89, "hydrogen_bonds_accepted": 0, "angle_from_the_leaving_atom": 106}, {"atoms": "Ge2–O3", "group": "OH", "length_ang": 1.821, "bond_order": 0.75, "charge": -0.89, "hydrogen_bonds_accepted": 0, "angle_from_the_leaving_atom": 106}, {"atoms": "Ge2–H6", "group": "H", "length_ang": 1.54, "bond_order": 0.91, "charge": -0.11, "angle_from_the_leaving_atom": 122}], "highest_filled_eV": -10.414, "lowest_empty_eV": 0.973}, "etchant_with_its_waters": {"molecules": "HF + 3 H₂O", "highest_filled_eV": -11.694}}, "mechanism": "associative: the centre takes a new group, and the bond breaks afterwards", "lowest_path_found": [{"point": "the reactants' complex", "molecules": "GeSiH₆O₂ + HF + 3 H₂O", "free_energy_at_25_C_kJ_per_mol": {"ωB97M-V": 17.4, "PBE0-D3(BJ)": 12.7, "r²SCAN-D4": 11.8, "LC-ωPBE-D3(BJ)": 17.7, "CCSD(T)": 19.3, "ωB97M-V in C-PCM": 15.6}, "energy_without_thermal_terms_by_ωB97M-V_kJ_per_mol": -37.8, "centre": "Ge2", "centre's_charge": 0.99, "centre's_neighbours": [{"atoms": "Ge2–Si4", "group": "SiH₃, which leaves", "length_ang": 2.393, "bond_order": 0.96, "charge": 0.44}, {"atoms": "Ge2–O1", "group": "OH", "length_ang": 1.843, "bond_order": 0.69, "charge": -0.8, "hydrogen_bonds_accepted": 1, "angle_from_the_leaving_atom": 110}, {"atoms": "Ge2–O3", "group": "OH", "length_ang": 1.815, "bond_order": 0.76, "charge": -0.86, "hydrogen_bonds_accepted": 1, "angle_from_the_leaving_atom": 107}, {"atoms": "Ge2–H10", "group": "H", "length_ang": 1.535, "bond_order": 0.92, "charge": -0.08, "angle_from_the_leaving_atom": 122}]}, {"point": "saddle 1", "what": "Between the two ends of its descents, Ge2–F5 forms, H15 moves from F5 to O7 and H19 moves from O7 to O6.", "unstable_mode_per_cm": "678i", "that_mode_mostly_changes": ["O7–H19", "O6–H19"], "free_energy_at_25_C_kJ_per_mol": {"ωB97M-V": 48.9, "PBE0-D3(BJ)": 45.3, "r²SCAN-D4": 37.1, "LC-ωPBE-D3(BJ)": 47.8, "CCSD(T)": 64.6, "ωB97M-V in C-PCM": 51.8}, "energy_without_thermal_terms_by_ωB97M-V_kJ_per_mol": 2.0, "note": "By ωB97M-V, with the thermal terms, it lies under a neighbouring minimum, and so is no barrier from that side.", "centre": "Ge2", "centre's_charge": 1.02, "centre's_neighbours": [{"atoms": "Ge2–Si4", "group": "SiH₃, which leaves", "length_ang": 2.384, "bond_order": 0.94, "charge": 0.42}, {"atoms": "Ge2–O1", "group": "OH", "length_ang": 1.86, "bond_order": 0.68, "charge": -0.92, "hydrogen_bonds_accepted": 0, "angle_from_the_leaving_atom": 107}, {"atoms": "Ge2–O3", "group": "OH", "length_ang": 1.849, "bond_order": 0.67, "charge": -0.83, "hydrogen_bonds_accepted": 1, "angle_from_the_leaving_atom": 113}, {"atoms": "Ge2–F5", "group": "F", "length_ang": 2.382, "bond_order": 0.16, "charge": -0.69, "hydrogen_bonds_accepted": 1, "angle_from_the_leaving_atom": 75}, {"atoms": "Ge2–H10", "group": "H", "length_ang": 1.532, "bond_order": 0.91, "charge": -0.11, "angle_from_the_leaving_atom": 125}], "other_changing_bonds": [{"atoms": "F5–H15", "length_ang": 1.354, "bond_order": 0.24}, {"atoms": "O6–H19", "length_ang": 1.204, "bond_order": 0.42}, {"atoms": "O7–H15", "length_ang": 1.063, "bond_order": 0.59}, {"atoms": "O7–H19", "length_ang": 1.214, "bond_order": 0.42}]}, {"point": "intermediate 1", "what": "an adduct", "molecules": "GeSiH₆O₂F⁻ + H₃O⁺ + 2 H₂O", "free_energy_at_25_C_kJ_per_mol": {"ωB97M-V": 57.4, "PBE0-D3(BJ)": 56.9, "r²SCAN-D4": 45.3, "LC-ωPBE-D3(BJ)": 61.2, "CCSD(T)": 75.0, "ωB97M-V in C-PCM": 59.8}, "energy_without_thermal_terms_by_ωB97M-V_kJ_per_mol": -10.7, "centre": "Ge2", "centre's_charge": 1.0, "centre's_neighbours": [{"atoms": "Ge2–Si4", "group": "SiH₃, which leaves", "length_ang": 2.386, "bond_order": 0.94, "charge": 0.43}, {"atoms": "Ge2–O1", "group": "OH", "length_ang": 1.911, "bond_order": 0.59, "charge": -0.89, "hydrogen_bonds_accepted": 1, "angle_from_the_leaving_atom": 105}, {"atoms": "Ge2–O3", "group": "OH", "length_ang": 1.872, "bond_order": 0.64, "charge": -0.82, "hydrogen_bonds_accepted": 1, "angle_from_the_leaving_atom": 113}, {"atoms": "Ge2–F5", "group": "F", "length_ang": 2.099, "bond_order": 0.3, "charge": -0.69, "hydrogen_bonds_accepted": 1, "angle_from_the_leaving_atom": 87}, {"atoms": "Ge2–H10", "group": "H", "length_ang": 1.534, "bond_order": 0.9, "charge": -0.12, "angle_from_the_leaving_atom": 127}]}, {"point": "saddle 2", "what": "Between the two ends of its descents, Ge2–Si4 breaks.", "unstable_mode_per_cm": "68i", "that_mode_mostly_changes": ["Ge2–Si4"], "free_energy_at_25_C_kJ_per_mol": {"ωB97M-V": 157.0, "PBE0-D3(BJ)": 150.9, "r²SCAN-D4": 146.3, "LC-ωPBE-D3(BJ)": 169.0, "CCSD(T)": 173.2, "ωB97M-V in C-PCM": 166.9}, "energy_without_thermal_terms_by_ωB97M-V_kJ_per_mol": 104.3, "centre": "Ge2", "centre's_charge": 1.53, "centre's_neighbours": [{"atoms": "Ge2–Si4", "group": "SiH₃, which leaves", "length_ang": 3.499, "bond_order": 0.09, "charge": -0.29}, {"atoms": "Ge2–O1", "group": "OH", "length_ang": 1.799, "bond_order": 0.73, "charge": -0.82, "hydrogen_bonds_accepted": 1, "angle_from_the_leaving_atom": 94}, {"atoms": "Ge2–O3", "group": "OH", "length_ang": 1.785, "bond_order": 0.77, "charge": -0.83, "hydrogen_bonds_accepted": 1, "angle_from_the_leaving_atom": 73}, {"atoms": "Ge2–F5", "group": "F", "length_ang": 1.775, "bond_order": 0.62, "charge": -0.59, "hydrogen_bonds_accepted": 0, "angle_from_the_leaving_atom": 165}, {"atoms": "Ge2–H10", "group": "H", "length_ang": 1.519, "bond_order": 0.88, "charge": -0.07, "angle_from_the_leaving_atom": 68}], "other_imaginary_modes_counted_as_real_per_cm": ["42i"]}, {"point": "intermediate 2", "what": "an intermediate with the bond broken and a new group on the centre", "molecules": "GeH₃O₂F + SiH₃⁻ + H₃O⁺ + 2 H₂O", "free_energy_at_25_C_kJ_per_mol": {"ωB97M-V": 151.2, "PBE0-D3(BJ)": 144.1, "r²SCAN-D4": 138.2, "LC-ωPBE-D3(BJ)": 163.4, "CCSD(T)": 163.9, "ωB97M-V in C-PCM": 163.2}, "energy_without_thermal_terms_by_ωB97M-V_kJ_per_mol": 104.0, "centre": "Ge2", "centre's_charge": 1.57, "centre's_neighbours": [{"atoms": "Ge2–Si4", "group": "SiH₃, which leaves", "length_ang": 4.287, "bond_order": 0, "charge": -0.19}, {"atoms": "Ge2–O1", "group": "OH", "length_ang": 1.793, "bond_order": 0.74, "charge": -0.84, "hydrogen_bonds_accepted": 1, "angle_from_the_leaving_atom": 88}, {"atoms": "Ge2–O3", "group": "OH", "length_ang": 1.766, "bond_order": 0.81, "charge": -0.85, "hydrogen_bonds_accepted": 1, "angle_from_the_leaving_atom": 41}, {"atoms": "Ge2–F5", "group": "F", "length_ang": 1.779, "bond_order": 0.61, "charge": -0.59, "hydrogen_bonds_accepted": 0, "angle_from_the_leaving_atom": 76}, {"atoms": "Ge2–H10", "group": "H", "length_ang": 1.52, "bond_order": 0.89, "charge": -0.08, "angle_from_the_leaving_atom": 153}]}, {"point": "saddle 3", "what": "Between the two ends of its descents, H11 moves from O3 to Si4 and H19 moves from O7 to O3.", "unstable_mode_per_cm": "530i", "that_mode_mostly_changes": ["Si4–H11", "O3–H11"], "free_energy_at_25_C_kJ_per_mol": {"ωB97M-V": 148.1, "PBE0-D3(BJ)": 138.9, "r²SCAN-D4": 131.2, "LC-ωPBE-D3(BJ)": 157.9, "CCSD(T)": 160.2, "ωB97M-V in C-PCM": 158.9}, "energy_without_thermal_terms_by_ωB97M-V_kJ_per_mol": 108.9, "note": "By ωB97M-V, with the thermal terms, it lies under a neighbouring minimum, and so is no barrier from that side.", "centre": "Ge2", "centre's_charge": 1.56, "centre's_neighbours": [{"atoms": "Ge2–Si4", "group": "SiH₃, which leaves", "length_ang": 4.221, "bond_order": 0, "charge": -0.1}, {"atoms": "Ge2–O1", "group": "OH", "length_ang": 1.793, "bond_order": 0.77, "charge": -0.84, "hydrogen_bonds_accepted": 1, "angle_from_the_leaving_atom": 141}, {"atoms": "Ge2–O3", "group": "OH", "length_ang": 1.765, "bond_order": 0.81, "charge": -0.87, "hydrogen_bonds_accepted": 1, "angle_from_the_leaving_atom": 40}, {"atoms": "Ge2–F5", "group": "F", "length_ang": 1.783, "bond_order": 0.61, "charge": -0.59, "hydrogen_bonds_accepted": 0, "angle_from_the_leaving_atom": 107}, {"atoms": "Ge2–H10", "group": "H", "length_ang": 1.518, "bond_order": 0.89, "charge": -0.09, "angle_from_the_leaving_atom": 81}], "other_changing_bonds": [{"atoms": "O3–H11", "length_ang": 1.133, "bond_order": 0.5}, {"atoms": "O3–H19", "length_ang": 1.515, "bond_order": 0.2}, {"atoms": "Si4–H11", "length_ang": 1.966, "bond_order": 0.41}, {"atoms": "O7–H19", "length_ang": 1.037, "bond_order": 0.63}], "other_imaginary_modes_counted_as_real_per_cm": ["13i"]}, {"point": "the products' complex", "molecules": "GeH₃O₂F + SiH₄ + 3 H₂O", "free_energy_at_25_C_kJ_per_mol": {"ωB97M-V": -18.9, "PBE0-D3(BJ)": -3.0, "r²SCAN-D4": -15.4, "LC-ωPBE-D3(BJ)": -9.1, "CCSD(T)": -12.8, "ωB97M-V in C-PCM": -17.0}, "energy_without_thermal_terms_by_ωB97M-V_kJ_per_mol": -66.7, "centre": "Ge2", "centre's_charge": 1.54, "centre's_neighbours": [{"atoms": "Ge2–Si4", "group": "SiH₄, which leaves", "length_ang": 4.206, "bond_order": 0, "charge": 0.58}, {"atoms": "Ge2–O1", "group": "OH", "length_ang": 1.765, "bond_order": 0.83, "charge": -0.89, "hydrogen_bonds_accepted": 0}, {"atoms": "Ge2–O3", "group": "OH", "length_ang": 1.767, "bond_order": 0.83, "charge": -0.87, "hydrogen_bonds_accepted": 0}, {"atoms": "Ge2–F5", "group": "F", "length_ang": 1.806, "bond_order": 0.56, "charge": -0.58, "hydrogen_bonds_accepted": 1}, {"atoms": "Ge2–H10", "group": "H", "length_ang": 1.515, "bond_order": 0.91, "charge": -0.07}]}], "barrier": {"at_25_C_kJ_per_mol": {"ωB97M-V": 157.0, "PBE0-D3(BJ)": 150.9, "r²SCAN-D4": 146.3, "LC-ωPBE-D3(BJ)": 169.0, "CCSD(T)": 173.2, "ωB97M-V in C-PCM": 166.9}, "range_over_the_methods_kJ_per_mol": 26.9, "that_range_as_percent_of_ωB97M-V's_barrier": 17, "by_ωB97M-V_it_runs": "from the separate reactants to saddle 2", "its_parts_by_ωB97M-V_kJ_per_mol": {"energy_in_a_vacuum": 121.9, "the_continuum": -17.6, "zero_point_energy": 3.4, "thermal_enthalpy": -0.5, "minus_T_times_entropy": 49.8}, "the_same_rise_by_the_structures'_B3LYP-D4_kJ_per_mol": 169.6}, "rates": [{"celsius": 25, "barrier_by_ωB97M-V_kJ_per_mol": 157.0, "log10_of_the_rate_per_second_with_1_mol_per_L_of_etchant": {"ωB97M-V": -14.7, "PBE0-D3(BJ)": -13.6, "r²SCAN-D4": -12.8, "LC-ωPBE-D3(BJ)": -16.8, "CCSD(T)": -17.5, "ωB97M-V in C-PCM": -16.4}, "log10_of_the_dilute_rate_constant_from_the_separate_reactants_by_ωB97M-V_L_per_mol_s": -14.7}, {"celsius": 80, "barrier_by_ωB97M-V_kJ_per_mol": 166.8, "log10_of_the_rate_per_second_with_1_mol_per_L_of_etchant": {"ωB97M-V": -11.8, "PBE0-D3(BJ)": -10.9, "r²SCAN-D4": -10.2, "LC-ωPBE-D3(BJ)": -13.6, "CCSD(T)": -14.2, "ωB97M-V in C-PCM": -13.3}}], "another_path": {"mechanism": "associative: the centre takes a new group, and the bond breaks afterwards", "points": ["the reactants' complex", "saddle 1", "intermediate 1", {"point": "saddle 4", "what": "Between the two ends of its descents, Ge2–Si4 breaks, H11 moves from O3 to Si4 and H17 moves from O6 to O3.", "unstable_mode_per_cm": "70i", "that_mode_mostly_changes": ["Ge2–Si4", "Si4–H11"], "free_energy_at_25_C_kJ_per_mol": {"ωB97M-V": 161.2, "PBE0-D3(BJ)": 157.4, "r²SCAN-D4": 151.5, "LC-ωPBE-D3(BJ)": 175.7, "CCSD(T)": 175.1, "ωB97M-V in C-PCM": 173.5}, "energy_without_thermal_terms_by_ωB97M-V_kJ_per_mol": 107.4, "centre": "Ge2", "centre's_charge": 1.53, "centre's_neighbours": [{"atoms": "Ge2–Si4", "group": "SiH₃, which leaves", "length_ang": 3.59, "bond_order": 0.09, "charge": -0.27}, {"atoms": "Ge2–O1", "group": "OH", "length_ang": 1.79, "bond_order": 0.75, "charge": -0.83, "hydrogen_bonds_accepted": 1, "angle_from_the_leaving_atom": 86}, {"atoms": "Ge2–O3", "group": "OH", "length_ang": 1.79, "bond_order": 0.75, "charge": -0.83, "hydrogen_bonds_accepted": 1, "angle_from_the_leaving_atom": 65}, {"atoms": "Ge2–F5", "group": "F", "length_ang": 1.787, "bond_order": 0.6, "charge": -0.57, "hydrogen_bonds_accepted": 1, "angle_from_the_leaving_atom": 164}, {"atoms": "Ge2–H10", "group": "H", "length_ang": 1.518, "bond_order": 0.89, "charge": -0.06, "angle_from_the_leaving_atom": 83}], "other_changing_bonds": [{"atoms": "Si4–H11", "length_ang": 2.299, "bond_order": 0.18}]}, "the products' complex"], "barrier_at_25_C_kJ_per_mol": {"ωB97M-V": 161.2, "PBE0-D3(BJ)": 157.4, "r²SCAN-D4": 151.5, "LC-ωPBE-D3(BJ)": 175.7, "CCSD(T)": 175.1, "ωB97M-V in C-PCM": 173.5}}, "other_minima": [{"point": "intermediate 3", "what": "an adduct", "molecules": "GeSiH₇O₂F + 3 H₂O", "free_energy_at_25_C_kJ_per_mol": {"ωB97M-V": 11.1, "PBE0-D3(BJ)": 17.1, "r²SCAN-D4": 12.2, "LC-ωPBE-D3(BJ)": 18.3, "CCSD(T)": 20.5, "ωB97M-V in C-PCM": 5.6}, "energy_without_thermal_terms_by_ωB97M-V_kJ_per_mol": -48.3, "centre": "Ge2", "centre's_charge": 1.05, "centre's_neighbours": [{"atoms": "Ge2–Si4", "group": "SiH₃, which leaves", "length_ang": 2.388, "bond_order": 0.94, "charge": 0.44}, {"atoms": "Ge2–O1", "group": "OH", "length_ang": 1.841, "bond_order": 0.69, "charge": -0.81, "hydrogen_bonds_accepted": 2, "angle_from_the_leaving_atom": 115}, {"atoms": "Ge2–O3", "group": "OH₂", "length_ang": 2.355, "bond_order": 0.23, "charge": -0.75, "hydrogen_bonds_accepted": 0, "angle_from_the_leaving_atom": 82}, {"atoms": "Ge2–F5", "group": "F", "length_ang": 1.859, "bond_order": 0.51, "charge": -0.65, "hydrogen_bonds_accepted": 0, "angle_from_the_leaving_atom": 101}, {"atoms": "Ge2–H10", "group": "H", "length_ang": 1.53, "bond_order": 0.91, "charge": -0.1, "angle_from_the_leaving_atom": 128}]}], "net_reaction": {"about": "That bond's reaction with the neutral reagent, between separate molecules in the continuum with no explicit water, each at 1 mol/L but for water, which is pure. Against eight measured equilibria, ωB97M-V's net reactions are 28 kJ/mol (109%) too favourable for the four in which HF replaces a borate's OH, and 6 (47%) off on average for the rest. Against the NBS tables (Wagman et al., J. Phys. Chem. Ref. Data 11, Suppl. 2, 1982), ωB97M-V in SMD hydrates a lone HF 14 kJ/mol (43%) too weakly, and a water 4 kJ/mol (16%) too strongly, which by itself makes the side with HF too high.", "smiles": "F + [OH][GeH]([OH])[SiH3] >> [OH][GeH]([OH])[F] + [SiH4]", "free_energy_at_25_C_kJ_per_mol": {"ωB97M-V": -70.3, "PBE0-D3(BJ)": -55.2, "r²SCAN-D4": -70.3, "LC-ωPBE-D3(BJ)": -62.8, "CCSD(T)": -62.6, "ωB97M-V in C-PCM": -67.5}, "energy_without_thermal_terms_by_ωB97M-V_kJ_per_mol": -62.1}, "other_saddles_or_held_points": {"about": "These are the structures' own B3LYP-D4 energies, with no thermal terms, above the reactants' complex. None is on the paths above.", "list": [{"between": ["the reactants' complex", "intermediate 3"], "is_a_saddle": true, "energy_kJ_per_mol": 41.4, "changing_bonds_ang": ["Ge–F 2.72", "O–H 1.16", "F–H 1.33", "O–H 1.07", "O–H 1.27"]}, {"between": ["the reactants' complex", "a side reaction's product"], "is_a_saddle": true, "energy_kJ_per_mol": 73.0, "changing_bonds_ang": ["O–Ge 1.98", "O–H 1.19", "Ge–O 2.07", "F–H 1.16", "F–H 1.65", "O–H 1.62"]}, {"between": ["the reactants' complex", "an adduct"], "is_a_saddle": true, "energy_kJ_per_mol": 94.0, "changing_bonds_ang": ["O–H 1.08", "Ge–O 2.01", "F–H 1.32", "F–H 1.41", "O–H 1.04", "O–H 1.16", "O–H 1.49", "O–H 1.04", "O–H 1.27"]}, {"between": ["the reactants' complex", "the products' complex"], "is_a_saddle": true, "energy_kJ_per_mol": 165.5, "changing_bonds_ang": ["Ge–Si 3.48", "Si–H 2.35"]}, {"between": ["the reactants' complex", "intermediate 2"], "is_a_saddle": true, "energy_kJ_per_mol": 168.4, "changing_bonds_ang": ["Ge–Si 3.38"]}]}, "starts_in_the_search": 8557, "series": ["Ge–SiH₃, with H or OH on the centre, in which what changes is the number of OH groups on the centre", "GeH(OH)₂–SiH₃ with each etchant"], "structures_ang": {"the separate cluster": ["O 0.679 1.794 0.522", "Ge 0.283 0.341 -0.503", "O 1.785 -0.688 -0.559", "Si -1.330 -0.910 0.736", "H 1.128 2.487 0.011", "H -0.002 0.835 -1.933", "H 2.411 -0.379 -1.233", "H -2.564 -0.099 0.873", "H -1.626 -2.170 0.012", "H -0.765 -1.211 2.075"], "the reactants' complex": ["O -0.549 -1.483 0.169", "Ge 1.147 -0.763 0.201", "O 0.921 0.957 0.738", "Si 2.058 -0.683 -2.011", "F -1.748 -1.364 2.249", "O -0.775 2.179 -1.036", "O -0.371 0.863 3.161", "O -1.939 -0.195 -1.721", "H -1.105 -1.073 -0.556", "H 1.819 -1.558 1.329", "H 0.524 0.988 1.645", "H 2.034 -2.051 -2.580", "H 1.230 0.235 -2.826", "H 3.452 -0.185 -1.925", "H -1.248 -1.430 1.347", "H -1.375 2.772 -0.560", "H -0.162 1.820 -0.346", "H 0.199 0.628 3.909", "H -0.895 0.056 2.978", "H -1.567 0.708 -1.548", "H -1.650 -0.422 -2.618"], "saddle 1": ["O 1.463 2.946 -1.093", "Ge 1.444 1.086 -1.122", "O -0.268 0.850 -1.780", "Si 1.697 0.339 1.128", "F 1.485 -1.290 -1.278", "O -1.959 -0.708 -0.548", "O -0.439 -2.581 -0.602", "O -2.288 0.201 1.953", "H 0.959 3.308 -0.348", "H 2.474 0.895 -2.239", "H -0.625 1.711 -2.054", "H 1.697 1.501 2.057", "H 2.991 -0.372 1.264", "H 0.581 -0.562 1.499", "H 0.442 -2.058 -0.885", "H -1.364 -0.031 -1.006", "H -2.094 -0.382 0.385", "H -0.284 -2.943 0.285", "H -1.253 -1.683 -0.520", "H -3.096 -0.113 2.389", "H -1.563 -0.114 2.516"], "intermediate 1": ["O -0.718 1.959 -0.057", "Ge -0.821 0.121 0.454", "O -0.564 -0.404 -1.324", "Si -3.061 -0.204 1.209", "F -0.516 -1.925 0.808", "O 1.950 -0.234 -1.542", "O 1.870 2.209 -0.759", "O 2.074 -2.055 0.287", "H -1.368 2.214 -0.730", "H 0.432 0.281 1.324", "H -0.755 -1.355 -1.385", "H -3.858 1.044 1.082", "H -3.690 -1.271 0.390", "H -3.040 -0.625 2.632", "H 1.110 -2.070 0.544", "H 2.067 0.725 -1.188", "H 0.913 -0.315 -1.603", "H 2.359 2.439 0.046", "H 0.903 2.216 -0.497", "H 2.156 -0.898 -0.791", "H 2.556 -1.851 1.103"], "saddle 2": ["O -1.678 -0.550 1.048", "Ge -0.300 0.115 1.994", "O 1.234 -0.272 1.167", "Si 0.312 2.714 -0.268", "F -0.197 -1.085 3.298", "O -0.913 -1.887 -1.065", "O 0.087 0.054 -2.350", "O 1.192 -2.805 0.069", "H -2.378 0.104 0.880", "H -0.525 1.478 2.626", "H 1.320 0.390 0.440", "H 1.247 3.419 0.702", "H -1.001 3.288 0.242", "H 0.503 3.630 -1.466", "H 1.390 -1.940 0.501", "H -0.542 -1.117 -1.656", "H -1.316 -1.411 -0.269", "H 0.196 0.766 -1.654", "H -0.486 0.445 -3.030", "H 1.937 -2.981 -0.527", "H -0.080 -2.356 -0.682"], "intermediate 2": ["O 2.445 -0.066 0.750", "Ge 1.393 -0.731 2.040", "O -0.255 -0.706 1.404", "Si -1.577 2.120 0.844", "F 1.448 0.503 3.321", "O -2.309 -0.038 -2.046", "O -0.548 -1.607 -1.009", "O 1.789 -0.928 -1.781", "H 3.392 -0.120 0.967", "H 1.843 -2.055 2.634", "H -0.672 0.268 1.273", "H -0.715 3.355 0.630", "H -2.655 2.746 1.715", "H -2.340 2.193 -0.482", "H -2.075 0.272 -2.936", "H -2.317 0.768 -1.489", "H -1.237 -0.991 -1.453", "H 0.380 -1.378 -1.402", "H -0.482 -1.315 -0.032", "H 2.356 -1.672 -2.039", "H 2.137 -0.618 -0.909"], "saddle 3": ["O 2.565 -1.381 1.099", "Ge 1.579 -0.041 1.768", "O -0.107 -0.264 1.299", "Si -1.851 2.264 0.911", "F 1.610 -0.309 3.531", "O -1.648 0.474 -2.358", "O -0.490 -1.374 -0.964", "O 1.982 -1.671 -1.615", "H 2.285 -2.253 1.428", "H 2.250 1.288 1.476", "H -0.722 0.684 1.218", "H -1.298 3.654 1.158", "H -3.205 2.403 1.578", "H -2.294 2.455 -0.537", "H -2.493 0.192 -2.744", "H -1.883 1.187 -1.730", "H -0.949 -0.668 -1.541", "H 0.460 -1.525 -1.320", "H -0.360 -0.952 -0.026", "H 2.226 -2.554 -1.933", "H 2.341 -1.610 -0.698"], "the products' complex": ["O -1.362 -1.180 1.224", "Ge -1.112 0.518 1.634", "O 0.331 1.233 0.909", "Si 2.761 -1.114 1.478", "F -2.484 1.374 0.830", "O 0.224 0.785 -1.782", "O -0.456 -1.811 -1.241", "O -2.227 1.939 -1.901", "H -1.031 -1.426 0.314", "H -1.226 0.794 3.119", "H 1.768 -1.117 2.578", "H 2.105 -1.479 0.201", "H 3.819 -2.112 1.780", "H 3.385 0.227 1.362", "H -2.882 1.433 -2.407", "H 0.864 1.122 -2.426", "H 0.390 1.080 -0.070", "H -0.133 -0.926 -1.536", "H 0.347 -2.344 -1.132", "H -2.444 1.765 -0.964", "H -0.638 1.239 -1.969"], "saddle 4": ["O -1.092 -0.204 1.447", "Ge -0.917 -1.329 0.066", "O 0.436 -0.828 -0.995", "Si 2.366 -2.023 1.344", "F -2.280 -0.771 -0.946", "O 0.310 1.728 -1.427", "O -0.091 2.322 1.018", "O -2.084 1.660 -2.361", "H -0.907 -0.627 2.303", "H -1.141 -2.801 0.361", "H 1.247 -1.136 -0.459", "H 1.669 -2.328 2.665", "H 3.137 -3.330 1.212", "H 3.491 -1.163 1.904", "H 0.724 2.466 1.525", "H -0.617 1.787 -1.861", "H 0.466 0.727 -1.320", "H -0.427 1.436 1.299", "H 0.195 2.060 -0.454", "H -2.153 1.565 -3.325", "H -2.331 0.788 -1.995"], "intermediate 3": ["O 1.303 0.552 0.001", "Ge 0.567 -0.382 -1.404", "O -1.152 -0.802 0.150", "Si 0.804 -2.756 -1.291", "F 1.945 0.050 -2.574", "O 0.548 -0.661 2.364", "O -0.153 2.769 0.723", "O -2.536 1.533 0.214", "H 2.235 0.754 -0.184", "H -0.540 0.427 -2.083", "H -0.750 -0.866 1.046", "H 2.004 -3.185 -2.050", "H 0.942 -3.141 0.134", "H -0.409 -3.380 -1.870", "H -1.735 2.080 0.418", "H 0.300 0.001 3.027", "H 0.984 -0.151 1.643", "H 0.066 3.496 0.121", "H 0.427 2.019 0.443", "H -1.731 0.004 0.188", "H -3.119 1.639 0.981"]}, "run_times": ["search by a learned potential (OrbMol-v2) plus a model of solvation, 2 runs (11 to 21 atoms): 238 to 1,507 s each on 16 vCPUs (AMD EPYC).", "convergence of saddles, with the descents to their ends, by B3LYP-D4 in C-PCM water, in PySCF, 10 runs (21 atoms): 70 to 701 s each on 8 vCPUs (AMD EPYC, Intel Xeon).", "relaxation of the lowest candidates by B3LYP-D4 in C-PCM water, in PySCF, 6 runs (21 atoms): 89 to 375 s each on 8 vCPUs (AMD EPYC).", "vibrations by B3LYP-D4 in C-PCM water, in PySCF, 9 runs (21 atoms): 338 to 472 s each on 16 vCPUs (AMD EPYC, Intel Xeon).", "search by a learned potential (OrbMol-v2) plus a model of solvation, 4 runs (2 to 10 atoms): 11 to 291 s each on 4 vCPUs (AMD EPYC).", "relaxation of the lowest candidates by B3LYP-D4 in C-PCM water, in PySCF, 5 runs (2 to 11 atoms): 12 to 117 s each on 4 vCPUs (AMD EPYC).", "vibrations by B3LYP-D4 in C-PCM water, in PySCF, 5 runs (2 to 11 atoms): 7 to 132 s each on 4 vCPUs (AMD EPYC, Intel Xeon).", "def2-TZVPD single points in PySCF, in four functionals in SMD water, and in ωB97M-V also in C-PCM and a vacuum, 14 runs (2 to 21 atoms): 11 to 736 s each on 4 vCPUs (AMD EPYC, Intel Xeon)."]}